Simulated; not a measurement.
{"formula": "Ba2ZnWO6", "space_group": "Fm-3m", "property": "relaxed structure and ground state", "method": {"name": "PBEsol", "program": "dft", "in_general": "The crystal is relaxed with density functional theory in a plane-wave PAW code, using PBEsol, a GGA functional, with spin. DFT starts from a learned potential's guess (PET-MAD or PET-OMat) where that lies near the starting structure, and from the starting structure too where the guess goes far. A few collinear magnetic orders are tried wherever a moment survives, and the relaxation keeps the starting symmetry unless such an order lowers it. All this is at 0 K, for perfectly ordered crystals, without zero-point energy, spin–orbit coupling, a Hubbard U or long-range dispersion forces."}, "structure": {"cell": {"a": 8.079}, "sites": [["Ba", "8c", 0.25, 0.25, 0.25], ["Zn", "4a", 0, 0, 0], ["W", "4b", 0.5, 0.5, 0.5], ["O", "24e", 0.2617, 0, 0]], "relaxed_in": "PBEsol", "starting_structure": "a calculated one from the Materials Project", "before_relaxation": {"space_group": "Fm-3m", "cell": {"a": 8.261}, "sites": [["Ba", "8c", 0.25, 0.25, 0.25], ["Zn", "4a", 0, 0, 0], ["W", "4b", 0.5, 0.5, 0.5], ["O", "24e", 0.2623, 0, 0]]}}, "values": {"volume_Å3_per_atom": 13.19, "density_g_per_cm3": 7.81, "formation_energy_eV_per_atom": -2.543, "band_gap_eV": 2.97, "least_direct_gap_eV": 3.15, "magnetic_order": "none"}, "notes_on_the_results": {"notes": ["Relaxed Ba₂ZnWO₆: space group Fm-3m, 10 atoms in the primitive cell, 13.19 Å³ per atom, 7.81 g/cm³", "Neighbours: Ba has 12 O at 2.86 Å [BaO₁₂ cuboctahedron]. Zn has 6 O at 2.11 Å [ZnO₆ octahedron]. W has 6 O at 1.93 Å [WO₆ octahedron]. O has 1 W at 1.93 Å, 1 Zn at 2.11 Å (W–O–Zn 180°) and 4 Ba at 2.86 Å. The shortest Ba–Zn distance is 3.50 Å and Ba–W 3.50 Å.", "Formation energy: −2.543 eV per atom, from bcc Ba (space group Im-3m), hcp Zn (space group P6_3/mmc), bcc W (space group Im-3m) and O₂ molecules.", "Magnetism: no moments survive from a start with parallel spins.", "Band gap (PBEsol): 2.97 eV, indirect, from a point near k = (0.45, 0.45, 0) to X. The least direct gap is 3.15 eV, at X. Here k is in the reciprocal axes of the conventional cell."]}, "run_times": {"this_calculation": ["PBEsol single point, 2 runs (10 atoms): 7 s (7×7×7 k-mesh) and 10 s (4×4×4 k-mesh, spin-polarised) on 4 vCPUs (Intel Xeon).", "PBEsol relaxation (10 atoms, 4×4×4 k-mesh, 5 steps): 6 s on 4 vCPUs (AMD EPYC).", "PBEsol single point with band energies, 5 runs (10 atoms, 4×4×4 k-mesh): from 2 s (bands at 20 k-points) to 4 s (bands at 34 k-points) on 4 vCPUs, summing to 14 s.", "Together these used 2.5 vCPU-minutes."]}}